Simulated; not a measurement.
{"formula": "WAlB", "space_group": "Cmcm", "property": "electric field gradients and quadrupole couplings", "method": {"name": "r²SCAN", "program": "dft", "known_error": "In our tests on 74 crystals, 83 quadrupole couplings of various elements lay typically 10% from the measured ones, and within 25% four times in five, though small ones can be far off."}, "notes": ["The gradients are for atoms at rest. Vzz is the tensor's principal value of largest size. A coupling is the size of eQVzz/h, for the isotope's tabulated quadrupole moment Q (Stone, IAEA, INDC(NDS)-0833, 2021).", "Spin–orbit coupling is left out, which can move the gradients at and beside W. In our tests it moved some heavy elements' by next to nothing, and Bi's in Bi₂Se₃ by over half.", "We haven't compared a gradient at W with measurement, so the known error doesn't cover it."], "caution": "Some of these results are doubtful; see the notes after them.", "structure": {"cell": {"a": 3.201, "b": 13.915, "c": 3.107}, "sites": [["W", "4c", 0, 0.0903, 0.25], ["Al", "4c", 0, 0.3, 0.25], ["B", "4c", 0, 0.4656, 0.25]], "relaxed_in": "r²SCAN", "starting_structure": "a calculated one from the Materials Project"}, "values": {"sites": {"W": {"Vzz_1e21_V_per_m2": 6.96, "asymmetry": 0.61}, "Al": {"Vzz_1e21_V_per_m2": -0.97, "asymmetry": 0.63, "Vzz_axis": "along b (towards a neighbouring B)", "isotope": "27Al", "quadrupole_coupling_size_MHz": 3.43, "highest_NQR_line_MHz": 0.965}, "B": {"Vzz_1e21_V_per_m2": 0.28, "asymmetry": 0.95, "isotope": "11B", "quadrupole_coupling_size_MHz": 0.274, "highest_NQR_line_MHz": 0.157}}}, "ground_state": {"method": "r²SCAN", "program": "dft", "energy_above_hull_meV_per_atom": 0, "magnetic_order": "none"}, "notes_on_the_results": {"notes": ["By Löwdin's projections, Al's p orbital along the axis of Vzz holds 0.76 electrons, and the two across it 0.72 each on average. These counts move charge from anions to cations, so they compare only between sites with like neighbours, and to about 0.03 electron. So small an imbalance says little about the gradient.", "At W and B, a coarser mesh of k-points may change the gradient by up to a quarter, or by 0.04 × 10²¹ V/m² where it is small.", "Where the asymmetry is near 1, Vzz's sign and axis say little."]}, "run_times": {"this_property": ["r²SCAN single point with electric field gradients (6 atoms, 5,760 k-points): 28 s on 16 vCPUs (Intel Xeon).", "r²SCAN single point with electric field gradients (6 atoms, 2,700 k-points): 16 s on 4 vCPUs (Intel Xeon).", "r²SCAN single point (6 atoms, 1,200 k-points): 11 s on 4 vCPUs (Intel Xeon).", "Together these used 9.3 vCPU-minutes."]}}